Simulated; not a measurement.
{"formula": "TiCoSb", "space_group": "F-43m", "property": "relaxed structure and ground state", "method": {"name": "LDA", "program": "dft", "in_general": "The crystal is relaxed with density functional theory in a plane-wave PAW code, using LDA, the local density approximation, with spin. DFT starts from a learned potential's guess (PET-MAD or PET-OMat) where that lies near the starting structure, and from the starting structure too where the guess goes far. A few collinear magnetic orders are tried wherever a moment survives, and the relaxation keeps the starting symmetry unless such an order lowers it. All this is at 0 K, for perfectly ordered crystals, without zero-point energy, spin–orbit coupling, a Hubbard U or long-range dispersion forces.", "caveats": ["Its PAW files were made for PBE, and in tests two programs' LDA formation energies typically differed by 0.01 eV per atom, and by 0.02 in oxides."]}, "structure": {"cell": {"a": 5.765}, "sites": [["Ti", "4a", 0, 0, 0], ["Co", "4c", 0.25, 0.25, 0.25], ["Sb", "4b", 0.5, 0.5, 0.5]], "relaxed_in": "LDA", "starting_structure": "a calculated one from the Materials Project", "before_relaxation": {"space_group": "F-43m", "cell": {"a": 5.857}, "sites": [["Ti", "4a", 0, 0, 0], ["Co", "4c", 0.25, 0.25, 0.25], ["Sb", "4b", 0.5, 0.5, 0.5]]}}, "values": {"volume_Å3_per_atom": 15.97, "density_g_per_cm3": 7.92, "formation_energy_eV_per_atom": -0.76, "band_gap_eV": 1.13, "least_direct_gap_eV": 1.85, "magnetic_order": "none"}, "notes_on_the_results": {"notes": ["Relaxed TiCoSb: space group F-43m, 3 atoms in the primitive cell, 15.97 Å³ per atom, 7.92 g/cm³", "Neighbours: Ti has 4 Co at 2.50 Å and 6 Sb at 2.88 Å. Co has 4 Ti at 2.50 Å and 4 Sb at 2.50 Å. Sb has 4 Co at 2.50 Å and 6 Ti at 2.88 Å.", "Formation energy: −0.760 eV per atom, from ω-Ti (space group P6/mmm; LDA puts this form 24 meV per atom lower than hcp Ti), ferromagnetic hcp Co (space group P6_3/mmc) and rhombohedral Sb (space group R-3m).", "Magnetism: no moments survive from a start with parallel spins.", "Band gap (LDA): 1.13 eV, indirect, from Γ to X. The least direct gap is 1.85 eV, at a point near k = (0.2, 0.2, 0). Here k is in the reciprocal axes of the conventional cell."]}, "run_times": {"this_calculation": ["LDA single point, 2 runs (3 atoms): 3 s (9×9×9 k-mesh) and 4 s (6×6×6 k-mesh, spin-polarised) on 4 vCPUs (AMD EPYC).", "LDA relaxation (3 atoms, 6×6×6 k-mesh, 5 steps): 4 s on 4 vCPUs (AMD EPYC).", "LDA single point with band energies, 2 runs (3 atoms, 6×6×6 k-mesh): 3 s (bands at 12 k-points) and 4 s (bands at 52 k-points) on 4 vCPUs (AMD EPYC).", "Together these used 72 vCPU-seconds."]}}